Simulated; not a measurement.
{"material": "amorphous SiO₂/largely crystalline HfO₂ with an oxide layer of 75% Ba and 25% Pb", "family": "dipole layers between amorphous silica and largely crystalline hafnia", "design": {"dopant": "Pb", "codopant": "Ba", "share": 75}, "added_cations_1e14_per_cm2": {"Ba": 5.44, "Pb": 1.81}, "method": "Learned potentials made this structure. NEP89 quenched the two films, and PET-MAD relaxed them, and then, with every mass set to 25 u, melted the middle of the stack at 5000 K, held it at 3200 K for 4.5 ps, cooled it to 1400 K in 9 ps and then to 100 K, and relaxed it. r²SCAN at 500 eV (PAW, Γ point, dipole correction) then relaxed it for up to 12 steps, towards 0.12 eV/Å. Atoms tagged 0 stayed where the potentials put them, and those tagged 2 moved as one body. The undoped stacks' and crystalline oxides' values were calculated beforehand in the DFT code, with the same PAW files. A threshold shift is the vacuum step of a blank, which is the same stack with a layer of HfO₂, less this stack's.", "check_against_measurements": "This method missed its check: for six elements, differences between mean shifts were 0.32 V off, where 0.25 was allowed and predicting no change gives 0.44. That supports a large change's direction, and not its size. The other quantities are unchecked. No measured shift was compared for Ba. No measured shift was compared for Pb.", "limits": "There is no silicon channel, gate metal or fixed charge, and the layer was put at the interface by hand. The potentials have no explicit long-range electrostatics. PET-MAD's energies favour large dipoles more than r²SCAN's do, so it probably exaggerates differences between layers. The slab's free faces can set its gap. The melt's height is fixed by an assumed volume for each oxide, which the added thickness mostly repeats.", "note": "This is one small glass. Its step scatters from glass to glass by 0.6 to 1.2 V, depending on the layer, so only the mean of many is a prediction. A state's shares are as the DFT code divides it among the atoms, and another division would give other shares.", "zero_of_the_shifts": "The blank only adds HfO₂ to HfO₂, which should shift nothing, yet its vacuum step lies 0.26 ± 0.05 V from that of the stack with no layer, for an unknown cause. So the zero of these shifts is unsure by about that much, and those from the blank were mostly more negative than the measured ones.", "threshold_shift_of_all_cells_V": {"mean": -1.368, "standard_error": 0.085, "cells": 128, "mean_from_the_stack_with_no_layer": -1.103}, "r2SCAN": {"vacuum_step_hafnia_less_silica_eV": -0.319, "slab_gap_eV": 4.125, "highest_filled_state_shares": {"O": 0.8, "Si": 0.0, "Hf": 0.04, "Pb": 0.15, "Ba": 0.0}, "lowest_empty_state_shares": {"O": 0.45, "Si": 0.01, "Hf": 0.08, "Pb": 0.4, "Ba": 0.06}, "threshold_shift_V": -0.736, "largest_force_left_eV_per_angstrom": 0.07, "dopants": {"Ba": {"effective_coordination_number": 5.63, "oxygen_bond_angstrom": 2.723, "share_of_its_oxygens_on_Si": 0.5, "share_of_its_oxygens_on_Hf": 0.5}, "Pb": {"effective_coordination_number": 3.32, "oxygen_bond_angstrom": 2.331, "share_of_its_oxygens_on_Si": 0.25, "share_of_its_oxygens_on_Hf": 0.75}}, "Si_O_Si_bridges": 45, "oxygens_on_one_Si": 7, "O_O_bonds": 0}, "structure_from_the_learned_potentials": {"cell_angstrom": [10.5, 10.5, 30.0], "elements": "O Si O O O Si Si Si Si O O Si O O Si O O Si O O O Si O O O O O Si Si Si O O O O O Si O Si O Si O O O Si Si O O O Si Si O O Si O Si O O O O O O Si O O Si O O O O O O Si Hf O O Hf O Hf O Hf O O Hf O Hf O O O O O Hf Hf Hf O O Hf O O O Hf O Hf O Hf O O O O Hf Hf Hf Hf O Hf O O O Hf O O O O O Hf O Hf O O O O Hf O O O O Hf O O O O O Hf O O Pb O Ba O Ba O Ba Ba Ba O O Pb O Ba O O", "tags": "0001011010000111101011011110001101000101110000011001111010000110010101112222112111222211111122212211222211112211122221122121221111122111212222111111111111111111", "positions_angstrom": [[9.705, 2.914, 5.415], [5.353, 4.503, 6.826], [2.316, 9.972, 5.939], [6.241, 3.847, 10.764], [0.91, 6.389, 7.755], [9.364, 7.435, 12.268], [5.804, 0.476, 11.824], [0.956, 6.766, 6.156], [1.929, 7.404, 11.794], [6.154, 0.969, 8.021], [7.594, 1.298, 5.853], [10.492, 2.656, 8.565], [0.578, 3.699, 7.469], [7.734, 8.899, 9.958], [5.323, 3.532, 12.097], [1.672, 7.345, 10.162], [2.113, 10.179, 10.294], [9.18, 1.547, 6.191], [5.508, 10.295, 10.293], [6.654, 5.392, 6.446], [1.725, 1.827, 11.507], [5.924, 9.628, 14.619], [1.204, 1.643, 8.943], [5.634, 8.046, 14.872], [8.494, 6.804, 13.444], [5.842, 2.041, 12.478], [9.88, 2.286, 12.633], [7.882, 5.614, 7.452], [3.874, 9.891, 6.476], [2.011, 6.292, 8.941], [0.453, 7.197, 12.465], [6.424, 6.394, 10.04], [5.508, 2.968, 6.308], [2.87, 6.028, 12.01], [10.183, 0.298, 5.842], [0.75, 9.684, 6.405], [4.953, 0.424, 5.773], [7.794, 7.317, 9.714], [9.308, 1.839, 7.79], [2.511, 4.618, 11.3], [9.905, 0.013, 10.139], [3.747, 3.638, 11.658], [0.666, 5.363, 5.333], [6.073, 1.426, 6.455], [3.725, 6.947, 6.638], [9.153, 5.271, 6.607], [5.13, 4.514, 8.447], [2.29, 4.863, 9.688], [0.385, 2.769, 11.514], [10.303, 4.247, 6.148], [4.221, 5.457, 6.181], [10.116, 3.135, 10.08], [0.853, 0.087, 9.364], [9.133, 9.075, 12.173], [6.316, 4.804, 9.513], [3.804, 10.355, 8.04], [3.985, 0.54, 12.093], [2.442, 7.147, 5.702], [4.506, 8.368, 6.401], [0.769, 9.697, 8.038], [0.193, 8.203, 5.939], [8.561, 9.971, 10.899], [7.545, 0.574, 11.446], [7.91, 7.113, 8.102], [4.909, 0.551, 8.99], [2.802, 8.42, 12.634], [7.689, 4.542, 8.673], [3.922, 1.645, 9.747], [3.37, 6.848, 8.235], [7.292, 10.042, 15.384], [8.906, 6.79, 10.788], [2.967, 0.949, 10.911], [0.87, 6.592, 24.229], [0.862, 2.59, 22.661], [0.87, 5.116, 22.845], [4.368, 1.338, 24.241], [9.579, 3.866, 21.038], [2.516, 3.379, 17.873], [2.62, 5.442, 24.661], [1.093, 8.195, 20.368], [2.04, 1.728, 19.172], [7.59, 0.81, 19.389], [6.118, 4.002, 23.135], [6.12, 0.19, 24.667], [0.866, 1.335, 24.24], [7.866, 10.369, 22.846], [4.695, 0.7, 19.924], [8.358, 3.371, 18.803], [1.559, 10.373, 15.63], [3.516, 9.741, 18.023], [9.222, 5.175, 19.483], [4.235, 9.196, 19.902], [7.869, 6.591, 24.231], [4.365, 7.839, 22.653], [0.868, 10.37, 22.839], [9.408, 10.36, 19.128], [2.617, 2.632, 24.615], [7.863, 2.592, 22.655], [7.696, 6.186, 20.057], [0.853, 5.885, 17.411], [6.121, 7.881, 24.609], [7.868, 1.34, 24.239], [4.369, 10.366, 22.852], [2.618, 4.0, 23.139], [0.649, 7.272, 16.172], [5.623, 7.841, 19.096], [6.046, 9.241, 21.078], [2.827, 5.404, 17.643], [6.118, 9.253, 23.137], [9.617, 9.256, 23.125], [7.436, 8.132, 20.202], [0.854, 2.668, 20.539], [10.194, 1.151, 17.618], [4.369, 6.586, 24.236], [2.612, 7.884, 24.606], [9.611, 2.636, 24.617], [7.864, 7.841, 22.646], [1.884, 0.267, 17.577], [0.648, 3.916, 18.952], [9.619, 5.447, 24.659], [4.368, 5.115, 22.846], [6.022, 9.795, 12.973], [9.619, 7.887, 24.596], [4.369, 2.498, 20.501], [4.365, 2.588, 22.656], [2.617, 9.252, 23.131], [4.377, 3.272, 18.656], [2.528, 9.488, 21.055], [0.926, 3.924, 16.468], [9.318, 5.289, 17.417], [9.663, 3.114, 17.141], [9.62, 0.192, 24.657], [6.118, 5.44, 24.659], [9.534, 8.997, 20.823], [2.65, 3.59, 21.015], [7.965, 2.357, 20.519], [2.614, 0.19, 24.66], [9.847, 1.306, 20.555], [7.868, 5.119, 22.844], [0.87, 7.841, 22.642], [6.115, 2.633, 24.61], [9.616, 4.004, 23.14], [6.168, 3.316, 20.92], [8.257, 8.825, 18.488], [4.412, 5.911, 19.464], [4.661, 0.019, 15.152], [8.088, 7.532, 16.162], [8.667, 2.751, 15.563], [8.304, 4.14, 13.426], [0.776, 9.476, 18.815], [9.533, 0.501, 14.45], [5.325, 7.181, 12.468], [5.698, 1.03, 17.427], [3.005, 1.865, 16.71], [1.085, 4.195, 11.937], [2.978, 1.308, 14.414], [5.724, 4.616, 13.185], [2.881, 8.163, 15.282], [0.222, 6.581, 19.331], [2.866, 7.471, 19.714]]}, "structure_after_r2SCAN": {"cell_angstrom": [10.5, 10.5, 30.0], "elements": "O Si O O O Si Si Si Si O O Si O O Si O O Si O O O Si O O O O O Si Si Si O O O O O Si O Si O Si O O O Si Si O O O Si Si O O Si O Si O O O O O O Si O O Si O O O O O O Si Hf O O Hf O Hf O Hf O O Hf O Hf O O O O O Hf Hf Hf O O Hf O O O Hf O Hf O Hf O O O O Hf Hf Hf Hf O Hf O O O Hf O O O O O Hf O Hf O O O O Hf O O O O Hf O O O O O Hf O O Pb O Ba O Ba O Ba Ba Ba O O Pb O Ba O O", "tags": "0001011010000111101011011110001101000101110000011001111010000110010101112222112111222211111122212211222211112211122221122121221111122111212222111111111111111111", "positions_angstrom": [[9.705, 2.914, 5.415], [5.353, 4.503, 6.826], [2.316, 9.972, 5.939], [6.23, 3.882, 10.777], [0.91, 6.389, 7.755], [9.298, 7.491, 12.25], [5.745, 0.518, 11.817], [0.956, 6.766, 6.156], [1.853, 7.404, 11.798], [6.154, 0.969, 8.021], [7.594, 1.298, 5.853], [10.492, 2.656, 8.565], [0.578, 3.699, 7.469], [7.711, 8.931, 9.923], [5.291, 3.57, 12.104], [1.634, 7.339, 10.154], [2.1, 10.186, 10.28], [9.18, 1.547, 6.191], [5.48, 10.293, 10.292], [6.654, 5.392, 6.446], [1.696, 1.849, 11.454], [5.631, 9.734, 14.597], [1.204, 1.643, 8.943], [5.364, 8.145, 14.828], [8.341, 6.917, 13.384], [5.81, 2.078, 12.463], [9.841, 2.31, 12.605], [7.882, 5.614, 7.452], [3.874, 9.891, 6.476], [2.011, 6.292, 8.941], [0.371, 7.169, 12.451], [6.404, 6.413, 10.018], [5.508, 2.968, 6.308], [2.815, 6.044, 12.008], [10.183, 0.298, 5.842], [0.75, 9.684, 6.405], [4.953, 0.424, 5.773], [7.766, 7.346, 9.702], [9.308, 1.839, 7.79], [2.485, 4.632, 11.297], [9.875, 0.048, 10.107], [3.725, 3.657, 11.636], [0.666, 5.363, 5.333], [6.073, 1.426, 6.455], [3.725, 6.947, 6.638], [9.153, 5.271, 6.607], [5.13, 4.514, 8.447], [2.284, 4.865, 9.68], [0.358, 2.785, 11.502], [10.303, 4.247, 6.148], [4.221, 5.457, 6.181], [10.105, 3.161, 10.06], [0.835, 0.092, 9.361], [9.117, 9.127, 12.131], [6.314, 4.816, 9.513], [3.804, 10.355, 8.04], [3.95, 0.591, 12.052], [2.442, 7.147, 5.702], [4.506, 8.368, 6.401], [0.769, 9.697, 8.038], [0.193, 8.203, 5.939], [8.527, 10.011, 10.866], [7.504, 0.598, 11.433], [7.91, 7.113, 8.102], [4.909, 0.551, 8.99], [2.696, 8.445, 12.632], [7.689, 4.542, 8.673], [3.917, 1.663, 9.71], [3.37, 6.848, 8.235], [6.927, 10.215, 15.429], [8.876, 6.822, 10.77], [2.943, 0.976, 10.866], [0.384, 6.879, 23.989], [0.376, 2.877, 22.42], [0.384, 5.402, 22.605], [3.882, 1.625, 24.001], [9.107, 4.134, 20.796], [2.07, 3.609, 17.623], [2.134, 5.728, 24.421], [0.618, 8.425, 20.161], [1.579, 1.99, 18.944], [7.129, 1.061, 19.16], [5.632, 4.288, 22.895], [5.634, 0.477, 24.427], [0.38, 1.622, 24.0], [7.38, 10.655, 22.606], [4.209, 0.957, 19.706], [7.893, 3.611, 18.566], [1.181, 10.467, 15.476], [3.062, 9.941, 17.83], [8.752, 5.423, 19.24], [3.767, 9.441, 19.728], [7.382, 6.878, 23.991], [3.879, 8.126, 22.413], [0.382, 10.657, 22.599], [8.948, 10.604, 18.912], [2.131, 2.919, 24.375], [7.377, 2.878, 22.415], [7.239, 6.44, 19.814], [0.398, 6.094, 17.199], [5.635, 8.168, 24.368], [7.381, 1.626, 23.999], [3.883, 10.653, 22.612], [2.132, 4.286, 22.899], [0.2, 7.505, 15.995], [5.147, 8.074, 18.897], [5.584, 9.523, 20.842], [2.385, 5.65, 17.388], [5.632, 9.54, 22.896], [9.131, 9.543, 22.885], [6.977, 8.382, 20.004], [0.381, 2.94, 20.308], [9.765, 1.351, 17.369], [3.883, 6.873, 23.996], [2.126, 8.171, 24.366], [9.124, 2.922, 24.377], [7.378, 8.128, 22.406], [1.439, 0.477, 17.398], [0.184, 4.165, 18.706], [9.133, 5.733, 24.419], [3.881, 5.402, 22.606], [5.944, 9.854, 12.972], [9.132, 8.173, 24.356], [3.89, 2.759, 20.268], [3.879, 2.874, 22.416], [2.131, 9.539, 22.891], [3.922, 3.509, 18.411], [2.032, 9.761, 20.817], [0.473, 4.131, 16.231], [8.87, 5.496, 17.175], [9.222, 3.321, 16.937], [9.133, 0.478, 24.417], [5.632, 5.726, 24.419], [9.057, 9.268, 20.614], [2.17, 3.867, 20.77], [7.496, 2.611, 20.286], [2.128, 0.476, 24.42], [9.384, 1.574, 20.306], [7.382, 5.405, 22.604], [0.384, 8.127, 22.402], [5.629, 2.919, 24.37], [9.13, 4.29, 22.9], [5.694, 3.567, 20.66], [7.808, 9.055, 18.303], [3.958, 6.151, 19.266], [4.312, 0.083, 15.031], [7.76, 7.68, 16.057], [8.264, 2.901, 15.36], [8.278, 4.281, 13.254], [0.312, 9.702, 18.608], [9.179, 0.575, 14.405], [5.216, 7.256, 12.442], [5.263, 1.29, 17.238], [2.55, 2.073, 16.479], [1.062, 4.204, 11.932], [2.607, 1.351, 14.259], [5.666, 4.674, 13.175], [2.634, 8.262, 15.344], [-0.247, 6.82, 19.106], [2.397, 7.694, 19.544]]}, "run_times": ["melt and quench of 2 cells with the learned potential PET-MAD, 64 runs (160 atoms): 2,989 to 5,808 s each on 4 vCPUs (AMD EPYC, Intel Xeon).", "r²SCAN relaxation, 128 runs (160 atoms): 133 to 1,210 s each on 16 vCPUs (AMD EPYC, Intel Xeon).", "HSE06 single point, 4 runs (160 atoms): 426 to 1,100 s each on 16 vCPUs (AMD EPYC, Intel Xeon)."]}